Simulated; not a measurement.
{"material": "amorphous SiO₂/largely crystalline HfO₂ with an oxide layer of 50% Dy and 50% Sr", "family": "dipole layers between amorphous silica and largely crystalline hafnia", "design": {"dopant": "Dy", "codopant": "Sr", "share": 50}, "added_cations_1e14_per_cm2": {"Dy": 3.63, "Sr": 3.63}, "method": "Learned potentials made this structure. NEP89 quenched the two films, and PET-MAD relaxed them, and then, with every mass set to 25 u, melted the middle of the stack at 5000 K, held it at 3200 K for 4.5 ps, cooled it to 1400 K in 9 ps and then to 100 K, and relaxed it. r²SCAN in our DFT code at 500 eV (PAW, Γ point, dipole correction) then relaxed it for up to 12 steps, towards 0.12 eV/Å. Atoms tagged 0 stayed where the potentials put them, and those tagged 2 moved as one body. The undoped stacks' and crystalline oxides' values were calculated beforehand in our DFT code, with the same PAW files. A threshold shift is the vacuum step of a blank, which is the same stack with a layer of HfO₂, less this stack's. The learned potential is poor for open 4f shells, so it melted Y in place of Dy, and only the DFT relaxation tells the two apart. There Dy is trivalent, with its 4f electrons held in the core, so their levels are left out of the gap.", "check_against_measurements": "This method missed its check: for six elements, differences between mean shifts were 0.32 V off, where 0.25 was allowed and predicting no change gives 0.44. That supports a large change's direction, and not its size. The other quantities are unchecked. Measured with Dy alone, in other stacks: about −0.25 V from a 1 nm cap, of which an unknown share reached the interface (Van Elshocht et al., Journal of Vacuum Science and Technology B 27, 209, 2009). Measured with Sr alone, in other stacks: the most negative of five caps of unknown dose (Kirsch et al., Applied Physics Letters, 2008), whose shifts were 0.25 to 0.6 V in size (Sivasubramani et al., VLSI Symposium 2007).", "limits": "There is no silicon channel, gate metal or fixed charge, and the layer was put at the interface by hand. The potentials have no explicit long-range electrostatics. PET-MAD's energies favour large dipoles more than r²SCAN's do, so it probably exaggerates differences between layers. The slab's free faces can set its gap. The melt's height is fixed by an assumed volume for each oxide, which the added thickness mostly repeats.", "note": "This is one small glass. Its step scatters from glass to glass by 0.6 to 1.2 V, depending on the layer, so only the mean of many is a prediction. A state's shares are as our DFT code divides it among the atoms, and another division would give other shares.", "caution": "Some of these results are doubtful; see the notes after them.", "zero_of_the_shifts": "The blank only adds HfO₂ to HfO₂, which should shift nothing, yet its vacuum step lies 0.26 ± 0.05 V from that of the stack with no layer, for an unknown cause. So the zero of these shifts is unsure by about that much, and those from the blank were mostly more negative than the measured ones.", "threshold_shift_of_all_cells_V": {"mean": -0.905, "standard_error": 0.085, "cells": 127, "mean_from_the_stack_with_no_layer": -0.65}, "r2SCAN": {"vacuum_step_hafnia_less_silica_eV": -1.03, "slab_gap_eV": 4.091, "highest_filled_state_shares": {"O": 0.93, "Si": 0.0, "Hf": 0.02, "Dy": 0.04, "Sr": 0.0}, "lowest_empty_state_shares": {"O": 0.39, "Si": 0.0, "Hf": 0.61, "Dy": 0.0, "Sr": 0.0}, "threshold_shift_V": 0.079, "largest_force_left_eV_per_angstrom": 0.146, "dopants": {"Dy": {"effective_coordination_number": 4.5, "oxygen_bond_angstrom": 2.23, "share_of_its_oxygens_on_Si": 0.5, "share_of_its_oxygens_on_Hf": 0.56}, "Sr": {"effective_coordination_number": 4.87, "oxygen_bond_angstrom": 2.537, "share_of_its_oxygens_on_Si": 0.67, "share_of_its_oxygens_on_Hf": 0.33}}, "Si_O_Si_bridges": 41, "oxygens_on_one_Si": 14, "O_O_bonds": 0}, "structure_from_the_learned_potentials": {"cell_angstrom": [10.5, 10.5, 29.0], "elements": "O O O O Si O O Si O O O Si O O Si O O Si O O O O O O O O O O Si O Si O Si O O Si O Si O O O O Si O Si O O Si O O Si Si Si O O Si O O O O O Si Si O Si Si O Si Si Si O O O O O O O O O O Hf Hf Hf Hf Hf O Hf O O Hf Hf O O O O O O O O Hf O O O Hf Hf O Hf O O Hf Hf O Hf O O Hf O O O O O O Hf O O Hf Hf Hf O O Hf Hf Hf O Hf O O O O O O O O O O Dy Sr O O O Sr Dy O Dy Dy Sr O Sr O O O O", "tags": "010000101011000010001100101101100111011101101010101010001111111000110110212121212221211122121222221122121221111222212111122112112111222211111221111111111111111111", "positions_angstrom": [[1.927, 1.31, 7.694], [7.145, 7.626, 11.361], [3.949, 4.829, 5.923], [0.362, 1.265, 5.573], [1.901, 1.433, 6.061], [4.692, 8.739, 5.439], [2.081, 0.17, 15.177], [2.369, 4.428, 6.053], [8.262, 1.482, 14.548], [0.579, 6.617, 7.497], [2.357, 7.1, 11.157], [6.544, 6.757, 16.322], [9.398, 4.539, 7.274], [5.057, 4.369, 8.124], [8.849, 8.543, 6.119], [2.846, 0.21, 5.547], [10.438, 6.23, 11.864], [0.757, 1.27, 8.811], [10.086, 7.746, 5.398], [2.122, 8.178, 5.918], [8.595, 9.397, 12.936], [8.552, 4.299, 11.286], [7.41, 8.107, 5.486], [7.438, 3.297, 8.499], [5.476, 3.186, 10.538], [5.612, 6.641, 6.733], [5.124, 7.858, 9.508], [0.654, 8.905, 11.831], [5.364, 5.053, 6.693], [0.482, 3.78, 11.995], [4.548, 2.77, 11.864], [6.166, 9.104, 7.557], [8.04, 3.655, 7.022], [0.876, 1.353, 12.693], [0.117, 4.877, 9.588], [9.791, 8.887, 9.062], [9.86, 1.13, 8.006], [8.299, 2.932, 15.31], [4.544, 1.159, 11.955], [0.976, 2.098, 10.131], [2.357, 2.89, 5.5], [8.64, 9.42, 10.137], [5.852, 6.937, 10.607], [6.804, 4.389, 6.212], [1.431, 2.459, 11.69], [1.598, 4.3, 7.509], [4.113, 9.155, 11.631], [5.981, 8.136, 6.249], [6.632, 10.209, 11.644], [1.528, 5.65, 5.298], [5.072, 10.36, 11.224], [9.491, 1.085, 6.419], [6.144, 4.052, 9.314], [8.904, 10.156, 5.967], [3.611, 9.394, 7.745], [0.962, 7.053, 5.98], [4.803, 6.686, 11.865], [0.518, 10.021, 9.098], [10.484, 7.576, 9.719], [6.9, 3.164, 16.17], [6.388, 5.535, 10.003], [7.859, 9.114, 11.533], [3.498, 7.734, 12.159], [8.875, 8.168, 7.693], [4.966, 9.235, 8.636], [0.256, 5.11, 8.012], [5.642, 8.0, 16.938], [10.024, 4.828, 11.096], [3.306, 9.262, 6.145], [0.762, 7.5, 11.142], [5.058, 0.007, 9.607], [8.444, 2.309, 6.199], [2.71, 6.556, 23.64], [4.672, 2.752, 17.645], [2.706, 1.306, 23.643], [9.775, 8.133, 19.926], [6.208, 8.996, 23.698], [6.072, 2.642, 19.71], [4.455, 1.346, 21.688], [8.117, 8.24, 18.02], [9.708, 5.185, 22.168], [4.458, 2.599, 23.272], [0.959, 7.848, 23.27], [9.883, 4.342, 17.905], [7.957, 7.849, 23.27], [9.649, 2.92, 16.246], [1.048, 6.9, 19.415], [9.705, 0.533, 19.992], [7.957, 1.349, 21.688], [0.958, 2.598, 23.271], [1.212, 1.364, 19.631], [2.708, 8.996, 23.702], [7.691, 7.561, 15.397], [0.959, 4.07, 21.882], [0.954, 1.347, 21.686], [2.708, 3.747, 23.7], [9.706, 6.553, 23.64], [7.955, 6.598, 21.685], [4.648, 10.45, 17.985], [9.661, 7.558, 16.126], [6.206, 6.555, 23.64], [9.708, 3.744, 23.693], [2.822, 7.81, 19.171], [2.71, 10.435, 22.173], [9.717, 9.549, 18.393], [6.208, 1.306, 23.643], [6.208, 5.185, 22.169], [6.329, 5.355, 19.992], [9.587, 5.503, 19.673], [7.935, 6.839, 19.543], [4.46, 1.334, 19.438], [7.957, 9.321, 21.882], [6.208, 10.435, 22.172], [9.708, 8.993, 23.694], [6.208, 3.747, 23.697], [7.816, 1.58, 19.614], [4.456, 6.596, 21.683], [7.208, 5.897, 17.636], [2.473, 3.202, 16.203], [0.884, 0.224, 18.025], [6.075, 7.912, 19.688], [4.458, 4.069, 21.883], [4.457, 7.847, 23.27], [2.77, 0.192, 20.1], [5.605, 0.277, 15.23], [7.958, 2.599, 23.271], [6.297, 9.39, 18.356], [6.213, 4.067, 18.218], [4.458, 9.319, 21.884], [2.716, 5.403, 20.096], [2.775, 4.008, 18.05], [4.341, 6.642, 19.592], [9.709, 10.434, 22.17], [0.962, 9.321, 21.884], [2.708, 5.184, 22.17], [7.957, 4.071, 21.881], [6.236, 0.154, 20.066], [4.433, 5.274, 18.086], [8.232, 3.309, 18.638], [0.384, 7.941, 17.708], [0.316, 7.482, 14.605], [9.708, 1.302, 23.643], [0.957, 6.596, 21.686], [8.574, 3.973, 14.094], [7.88, 0.267, 18.081], [4.919, 2.281, 15.445], [8.839, 2.06, 12.277], [9.551, 9.674, 16.076], [9.666, 5.569, 16.365], [2.943, 3.062, 11.675], [0.403, 5.071, 14.294], [7.621, 9.957, 14.907], [5.756, 5.767, 15.377], [0.957, 1.562, 16.283], [0.906, 9.463, 13.8], [3.745, 9.126, 15.878], [1.237, 5.384, 18.015], [6.736, 5.316, 13.27], [0.714, 2.878, 18.34], [2.986, 8.019, 13.643], [2.876, 2.637, 19.525], [5.143, 3.318, 13.256]]}, "structure_after_r2SCAN": {"cell_angstrom": [10.5, 10.5, 29.0], "elements": "O O O O Si O O Si O O O Si O O Si O O Si O O O O O O O O O O Si O Si O Si O O Si O Si O O O O Si O Si O O Si O O Si Si Si O O Si O O O O O Si Si O Si Si O Si Si Si O O O O O O O O O O Hf Hf Hf Hf Hf O Hf O O Hf Hf O O O O O O O O Hf O O O Hf Hf O Hf O O Hf Hf O Hf O O Hf O O O O O O Hf O O Hf Hf Hf O O Hf Hf Hf O Hf O O O O O O O O O O Dy Sr O O O Sr Dy O Dy Dy Sr O Sr O O O O", "tags": "010000101011000010001100101101100111011101101010101010001111111000110110212121212221211122121222221122121221111222212111122112112111222211111221111111111111111111", "positions_angstrom": [[1.927, 1.31, 7.694], [7.217, 7.586, 11.28], [3.949, 4.829, 5.923], [0.362, 1.265, 5.573], [1.901, 1.433, 6.061], [4.692, 8.739, 5.439], [2.753, 0.136, 14.989], [2.369, 4.428, 6.053], [8.666, 1.572, 14.366], [0.579, 6.617, 7.497], [2.337, 7.001, 11.141], [6.943, 6.787, 16.157], [9.398, 4.539, 7.274], [5.057, 4.369, 8.124], [8.849, 8.543, 6.119], [2.846, 0.21, 5.547], [10.406, 6.239, 11.826], [0.757, 1.27, 8.811], [10.086, 7.746, 5.398], [2.122, 8.178, 5.918], [8.657, 9.522, 12.718], [8.62, 4.199, 11.203], [7.41, 8.107, 5.486], [7.438, 3.297, 8.499], [5.532, 3.119, 10.486], [5.612, 6.641, 6.733], [5.142, 7.856, 9.494], [0.778, 8.944, 11.82], [5.364, 5.053, 6.693], [0.606, 3.814, 11.897], [4.663, 2.734, 11.84], [6.166, 9.104, 7.557], [8.04, 3.655, 7.022], [1.148, 1.476, 12.797], [0.154, 4.885, 9.573], [9.774, 8.906, 9.045], [9.86, 1.13, 8.006], [8.812, 3.013, 15.114], [4.485, 1.13, 11.942], [1.036, 2.026, 10.174], [2.357, 2.89, 5.5], [8.568, 9.486, 10.018], [5.898, 6.916, 10.557], [6.804, 4.389, 6.212], [1.596, 2.519, 11.681], [1.598, 4.3, 7.509], [3.977, 9.116, 11.604], [5.981, 8.136, 6.249], [6.515, 10.088, 11.594], [1.528, 5.65, 5.298], [4.97, 10.306, 11.215], [9.491, 1.085, 6.419], [6.158, 4.03, 9.293], [8.904, 10.156, 5.967], [3.611, 9.394, 7.745], [0.962, 7.053, 5.98], [4.849, 6.643, 11.791], [0.512, 10.027, 9.091], [10.446, 7.614, 9.744], [7.448, 3.223, 16.029], [6.43, 5.506, 9.973], [7.821, 9.125, 11.42], [3.523, 7.621, 12.107], [8.875, 8.168, 7.693], [4.966, 9.235, 8.636], [0.256, 5.11, 8.012], [6.002, 7.859, 17.011], [10.059, 4.82, 11.07], [3.306, 9.262, 6.145], [0.764, 7.522, 11.149], [4.98, 0.008, 9.602], [8.444, 2.309, 6.199], [3.439, 6.631, 23.321], [5.3, 2.735, 17.473], [3.435, 1.382, 23.324], [10.537, 8.207, 19.571], [6.937, 9.071, 23.38], [6.801, 2.694, 19.445], [5.184, 1.421, 21.37], [8.78, 8.299, 17.744], [10.437, 5.26, 21.85], [5.187, 2.674, 22.954], [1.688, 7.923, 22.952], [10.578, 4.345, 17.644], [8.686, 7.924, 22.951], [10.228, 2.967, 15.962], [1.742, 6.929, 19.068], [10.423, 0.58, 19.653], [8.686, 1.424, 21.369], [1.687, 2.673, 22.952], [1.913, 1.382, 19.309], [3.438, 9.072, 23.383], [8.04, 7.706, 15.304], [1.688, 4.145, 21.564], [1.683, 1.422, 21.368], [3.437, 3.823, 23.381], [10.436, 6.628, 23.322], [8.684, 6.673, 21.367], [5.254, 10.464, 17.844], [10.042, 7.543, 15.926], [6.935, 6.63, 23.322], [10.437, 3.819, 23.375], [3.521, 7.857, 18.728], [3.439, 10.51, 21.855], [10.433, 9.602, 18.044], [6.937, 1.381, 23.324], [6.937, 5.26, 21.851], [7.029, 5.439, 19.696], [10.314, 5.57, 19.369], [8.601, 6.886, 19.252], [5.153, 1.426, 19.197], [8.686, 9.397, 21.564], [6.937, 10.51, 21.854], [10.438, 9.068, 23.375], [6.938, 3.822, 23.378], [8.533, 1.614, 19.297], [5.185, 6.671, 21.365], [7.809, 5.953, 17.359], [3.201, 3.097, 15.958], [1.634, 0.229, 17.674], [6.829, 8.017, 19.488], [5.187, 4.144, 21.564], [5.186, 7.922, 22.952], [3.463, 0.236, 19.792], [6.201, 0.197, 15.328], [8.687, 2.674, 22.952], [6.947, 9.458, 18.079], [6.89, 4.073, 17.929], [5.187, 9.395, 21.565], [3.428, 5.524, 19.772], [3.458, 4.002, 17.791], [5.091, 6.721, 19.225], [10.438, 10.51, 21.852], [1.691, 9.396, 21.565], [3.437, 5.259, 21.851], [8.686, 4.146, 21.563], [6.972, 0.216, 19.753], [5.118, 5.24, 17.835], [8.944, 3.366, 18.394], [1.062, 7.952, 17.312], [0.464, 7.468, 14.275], [10.437, 1.378, 23.324], [1.686, 6.671, 21.367], [8.992, 4.098, 13.944], [8.562, 0.314, 17.742], [5.394, 2.149, 15.317], [9.107, 1.924, 12.092], [10.229, 9.698, 15.772], [10.252, 5.596, 16.171], [3.086, 3.175, 11.654], [0.85, 5.152, 14.045], [8.13, 10.018, 14.779], [6.194, 5.815, 15.176], [1.581, 1.607, 15.906], [1.398, 9.396, 13.782], [3.797, 9.03, 16.447], [1.939, 5.391, 17.686], [7.04, 5.224, 13.063], [1.415, 2.873, 18.001], [3.076, 7.798, 13.621], [3.529, 2.706, 19.319], [5.41, 3.225, 13.175]]}, "notes_on_the_results": {"known_limit": "Where our DFT code holds a lanthanide's 4f shell in the core, it uses pslibrary's PAW files with an added f projector. That projector was set by agreement with VASP, so a repeat in VASP isn't wholly independent. "}, "run_times": ["melt and quench of 2 cells with the learned potential PET-MAD, 64 runs (162 atoms): 2,756 to 5,917 s each on 4 vCPUs (AMD EPYC, Intel Xeon).", "r²SCAN relaxation in our DFT code, 128 runs (162 atoms): 117 to 657 s each on 16 vCPUs (AMD EPYC, Intel Xeon).", "HSE06 single point in our DFT code, 3 runs (162 atoms): 577 to 1,061 s each on 16 vCPUs (AMD EPYC, Intel Xeon)."]}